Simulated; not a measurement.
{"material": "ErPt₂ on H-terminated diamond(111)", "family": "contacts to diamond", "design": {"semiconductor": "diamond", "face": "(111)", "contact": "ErPt2", "termination": "H"}, "name": "ErPt₂ on H-terminated diamond(111)", "semiconductor": "diamond", "semiconductor_face": "(111)", "contact": "ErPt2", "contact_structure": "relaxed from COD 1524291", "contact_space_group": "Fd-3m", "spin": "none, so any magnetic order is left out", "terminating_element": "H", "segregated_element": null, "method": "Periodic cells of alternating semiconductor and contact, each with two interfaces and its own orientation of the contact, which takes the strain. The learned potential PET-MAD chose each cell's endings and arrangement. Our DFT code then relaxed all but the semiconductor's middle in r²SCAN (PAW, 480 eV). A barrier joins r²SCAN's Fermi level to the bulk's HSE06 band edges through the electrostatic potential in that middle, with spin–orbit coupling in the valence edge. It and the interface energy are means of the cell's two interfaces. The interface energy is against the bulk semiconductor and the strained contact, whose strain energy is the learned potential's, at the chemical potentials given, which are in the middle of any range that is left free, and against the pure element for any added atoms. That with no reservoir has each cell at the potentials that favour it least, of those that the two crystals allow. A relaxation has settled once its forces are under 0.12 eV/Å and the next step promises under 0.03 eV, or once they are under 0.35 eV/Å and two steps have gained under 0.03 eV.", "check_against_measurements": {"summary": "This method failed its comparison with measurements on such contacts. Against published hole barriers of 38 contacts on bare or terminated diamond, it was 0.62 eV off (root mean square), and 0.31 eV too high on average. The difference between two contacts or terminations was 0.66 eV off, which ties with the 0.67 eV of predicting none. Compounds and interface energies are unchecked. That comparison came before terminated faces were made to keep their order, and a rerun of most of those cases was no better. The calculated gap is 5.30 eV, against a measured 5.47 (as quoted by Baumann and Nemanich, Journal of Applied Physics 83, 2072, 1998). So these values are this method's, and aren't known to be a real contact's.", "properties": {}}, "known_limit": "Where our DFT code holds a lanthanide's 4f shell in the core, it uses pslibrary's PAW files with an added f projector. That projector was set by agreement with VASP, so a repeat in VASP isn't wholly independent.", "notes": ["the 4f electrons of Er are held in the core, as for a trivalent atom", "every interface is clean and at 0 K; the search lets the outer 3 to 4 Å of each crystal mix, which for a reactive metal can take up most or all of the contact, as that may be only 11 Å thick", "the search is short and can miss the lowest arrangement, and the barriers have no image lowering or band bending", "the k-mesh is shifted to leave out the zone's centre, so states at a band's very edge aren't sampled; a negative barrier means that the Fermi level lies in the band, and its size is rough", "VASP supplied the band edges' small steps from the k-mesh to the true extrema, and the spin–orbit shift", "the learned potential was given Y in place of Er", "each face has one terminating atom for each of its outer atoms, and the search favoured arrangements that keep that layer on it under the contact"], "electron_barrier_eV": 4.13, "hole_barrier_eV": 1.17, "hse06_band_gap_eV": 5.3, "interface_energy_J_per_m2": 0.26, "interface_energy_with_no_reservoir_J_per_m2": 0.42, "values_are": "means over the cells", "cells_without_a_result": 0, "barrier_standard_error_eV": 0.14, "barrier_standard_error_is": "from these cells' scatter", "chemical_potentials_against_the_elements_eV": {"C": 0.0, "Er": -1.82, "Pt": -0.91}, "cells": [{"contact_face": "(311)", "contact_strains_percent": [-2.1, -6.3], "area_angstrom2": 43.9, "formula": "C160H16Er12Pt23", "electron_barrier_eV": 3.99, "hole_barrier_eV": 1.31, "interface_energy_J_per_m2": 0.31, "k_mesh": [6, 4, 1], "largest_force_eV_per_angstrom": 0.273, "relaxation_settled": true, "thickest_mixed_layer_angstrom": 0.0, "contact_atoms": 35, "contact_atoms_over_3.6_angstrom_from_the_semiconductors": 35, "structure_from_the_learned_potential": {"lattice_angstrom": [[-5.035, 0.0, 0.0], [2.518, -8.722, 0.0], [-2.636, 0.139, 39.349]], "species": ["Pt", "Er", "Pt", "Er", "Pt", "Pt", "Pt", "Pt", "Pt", "Er", "Er", "H", "H", "H", "H", "H", "H", "H", "H", "C", "C", "C", "C", "C", "C", "C", "C", "C", "C", "C", "C", "C", "C", "C", "C", "C", "C", "C", "C", "C", "C", "C", "C", "C", "C", "C", "C", "C", "C", "C", "C", "C", "C", "C", "C", "C", "C", "C", "C", "C", "C", "C", "C", "C", "C", "C", "C", "C", "C", "C", "C", "C", "C", "C", "C", "C", "C", "C", "C", "C", "C", "C", "C", "C", "C", "C", "C", "C", "C", "C", "C", "C", "C", "C", "C", "C", "C", "C", "C", "C", "C", "C", "C", "C", "C", "C", "C", "C", "C", "C", "C", "C", "C", "C", "C", "C", "C", "C", "C", "C", "C", "C", "C", "C", "C", "C", "C", "C", "C", "C", "C", "C", "C", "C", "C", "C", "C", "C", "C", "C", "C", "C", "C", "C", "C", "C", "C", "C", "C", "C", "C", "C", "C", "C", "C", "C", "C", "C", "C", "C", "C", "C", "C", "C", "C", "C", "C", "C", "C", "C", "C", "C", "C", "C", "C", "C", "C", "C", "C", "H", "H", "H", "H", "H", "H", "H", "H", "Er", "Er", "Pt", "Pt", "Pt", "Pt", "Pt", "Er", "Pt", "Er", "Pt", "Pt", "Er", "Pt", "Pt", "Pt", "Er", "Pt", "Er", "Pt", "Pt", "Pt", "Er", "Pt"], "cartesian_positions_angstrom": [[-1.305, -2.766, -17.255], [-4.658, -0.251, -17.222], [0.442, -7.412, -17.144], [-1.989, -5.559, -16.571], [1.199, -3.151, -16.249], [-2.34, -0.955, -15.549], [1.824, -7.679, -14.825], [-0.752, -7.238, -14.64], [-1.696, -3.508, -14.484], [0.749, -5.017, -14.036], [0.315, -1.51, -14.036], [-3.735, -2.198, -11.609], [-1.268, -6.544, -11.614], [0.012, -8.715, -11.619], [-1.288, -2.198, -11.61], [-2.499, -4.347, -11.608], [-2.524, -8.684, -11.603], [-0.045, -4.334, -11.6], [1.264, -6.568, -11.621], [-1.262, -6.54, -10.509], [-2.519, 0.001, -10.513], [-3.776, -2.179, -10.494], [-2.52, -4.36, -10.498], [-1.26, -2.18, -10.501], [-0.001, 0.006, -10.493], [1.256, -6.541, -10.511], [-0.003, -4.36, -10.487], [-0.001, -1.451, -10.024], [-2.521, -5.816, -10.022], [-1.256, -7.991, -10.017], [-0.001, -5.817, -10.019], [-2.516, -1.451, -10.022], [1.253, -7.992, -10.019], [-3.776, -3.633, -10.013], [-1.264, -3.631, -10.013], [-2.514, -1.46, -8.476], [1.259, -8.002, -8.474], [0.004, -1.453, -8.476], [-2.515, -5.818, -8.475], [-1.257, -7.998, -8.474], [-0.001, -5.816, -8.471], [-1.255, -3.637, -8.469], [-3.775, -3.638, -8.469], [-2.518, -7.273, -7.963], [0.002, -7.271, -7.961], [1.261, -5.093, -7.958], [-1.257, -0.733, -7.958], [0.003, -2.906, -7.96], [-2.514, -2.912, -7.96], [-3.77, -0.73, -7.959], [-1.259, -5.09, -7.957], [-2.515, -7.269, -6.42], [-0.002, -7.266, -6.419], [1.258, -5.084, -6.417], [-1.256, -0.725, -6.417], [0.004, -2.903, -6.42], [-2.518, -2.91, -6.42], [-3.775, -0.726, -6.416], [-1.257, -5.087, -6.414], [-1.259, -2.181, -5.91], [1.26, -6.54, -5.91], [-2.518, -4.36, -5.903], [-2.515, 0.002, -5.905], [-3.772, -2.181, -5.904], [0.001, -4.354, -5.902], [-1.259, -6.542, -5.906], [-2.516, -8.722, -5.905], [-1.258, -2.186, -4.368], [1.264, -6.544, -4.368], [0.002, -4.361, -4.36], [-2.516, -0.003, -4.362], [-2.511, -4.365, -4.363], [-3.775, -2.183, -4.363], [-1.254, -6.545, -4.367], [2.517, -8.723, -4.364], [-0.001, -1.456, -3.853], [1.26, -7.995, -3.853], [0.005, -5.818, -3.854], [-2.514, -1.457, -3.853], [-1.259, -7.998, -3.852], [-2.513, -5.82, -3.851], [-3.771, -3.638, -3.852], [-1.256, -3.636, -3.85], [0.0, -1.454, -2.313], [1.259, -7.995, -2.313], [0.0, -5.814, -2.313], [-2.518, -1.454, -2.313], [-1.259, -7.995, -2.313], [-2.518, -5.814, -2.313], [-3.777, -3.634, -2.313], [-1.259, -3.634, -2.313], [-3.777, -0.727, -1.799], [-2.518, -7.268, -1.799], [1.259, -5.088, -1.799], [-1.259, -0.727, -1.799], [0.0, -7.268, -1.799], [-1.259, -5.088, -1.799], [-2.518, -2.907, -1.799], [0.0, -2.907, -1.799], [-3.777, -0.727, -0.257], [-2.518, -7.268, -0.257], [1.259, -5.088, -0.257], [-1.259, -0.727, -0.257], [0.0, -7.268, -0.257], [-1.259, -5.088, -0.257], [-2.518, -2.907, -0.257], [0.0, -2.907, -0.257], [-2.518, 0.0, 0.257], [-1.259, -6.541, 0.257], [-2.518, -4.361, 0.257], [0.0, 0.0, 0.257], [1.259, -6.541, 0.257], [0.0, -4.361, 0.257], [-1.259, -2.18, 0.257], [-3.777, -2.18, 0.257], [-2.518, 0.0, 1.799], [-1.259, -6.541, 1.799], [-2.518, -4.361, 1.799], [0.0, 0.0, 1.799], [1.259, -6.541, 1.799], [0.0, -4.361, 1.799], [-1.259, -2.18, 1.799], [-3.777, -2.18, 1.799], [1.259, -7.995, 2.313], [0.0, -5.814, 2.313], [-1.259, -3.634, 2.313], [-1.259, -7.995, 2.313], [-2.518, -5.814, 2.313], [-3.777, -3.634, 2.313], [0.0, -1.454, 2.313], [-2.518, -1.454, 2.313], [1.259, -7.995, 3.853], [0.001, -5.818, 3.853], [-1.261, -3.629, 3.852], [-1.261, -7.999, 3.854], [-2.52, -5.811, 3.854], [-3.78, -3.63, 3.853], [0.0, -1.45, 3.854], [-2.522, -1.452, 3.853], [-1.262, -0.728, 4.365], [-1.257, -5.085, 4.36], [1.256, -5.082, 4.366], [-2.52, -2.906, 4.364], [-2.517, -7.266, 4.365], [-3.777, -0.728, 4.372], [-0.002, -7.272, 4.366], [-0.003, -2.904, 4.362], [-1.262, -0.723, 5.909], [-2.517, -2.905, 5.906], [1.255, -5.087, 5.909], [-1.263, -5.088, 5.902], [-2.524, -7.268, 5.908], [-3.776, -0.73, 5.912], [-0.001, -7.265, 5.909], [-0.002, -2.905, 5.902], [-1.259, -2.178, 6.421], [2.519, -8.723, 6.42], [-0.006, -4.358, 6.42], [-2.519, -4.36, 6.419], [1.256, -6.54, 6.428], [-3.778, -2.184, 6.422], [-1.263, -6.541, 6.423], [-2.522, 0.003, 6.425], [-1.261, -2.175, 7.968], [-5.037, 0.002, 7.967], [-3.778, -2.179, 7.969], [-1.264, -6.539, 7.973], [-2.523, -4.365, 7.965], [1.253, -6.54, 7.974], [-0.002, -4.357, 7.972], [-2.523, 0.001, 7.974], [-0.005, -5.81, 8.445], [1.258, -7.996, 8.444], [-1.266, -3.632, 8.439], [-2.52, -1.453, 8.454], [-1.263, -7.993, 8.451], [-3.777, -3.632, 8.447], [-2.523, -5.815, 8.459], [-0.001, -1.45, 8.449], [-0.003, -5.797, 9.562], [-2.523, -1.454, 9.558], [1.29, -8.009, 9.556], [0.008, -1.447, 9.554], [-1.306, -3.642, 9.552], [-2.518, -5.803, 9.565], [-3.754, -3.636, 9.556], [-1.281, -7.994, 9.563], [0.227, -7.322, 11.984], [-0.184, -3.81, 11.993], [-2.779, -5.333, 12.429], [-3.728, -1.589, 12.597], [-1.272, -1.144, 12.78], [-2.139, -7.876, 13.51], [-0.646, -5.675, 14.204], [-2.498, -3.28, 14.516], [0.109, -1.424, 15.1], [0.178, -8.584, 15.17], [-3.176, -6.064, 15.21], [0.198, -3.971, 16.113], [-2.322, -7.969, 17.206], [-3.334, -1.98, 17.206], [0.222, -6.335, 17.376], [-0.826, -2.034, 17.666], [-2.272, -4.687, 17.614], [-2.302, 0.012, 18.654], [0.193, -4.009, 19.679], [1.253, -6.715, 20.102], [-2.302, -2.364, 19.932], [-1.259, -6.657, 19.639], [0.241, -0.728, 20.093], [-2.28, -4.724, 21.197]]}, "structure_relaxed_in_r2scan": {"lattice_angstrom": [[-5.035, 0.0, 0.0], [2.518, -8.722, 0.0], [-2.631, 0.145, 39.365]], "species": ["Pt", "Er", "Pt", "Er", "Pt", "Pt", "Pt", "Pt", "Pt", "Er", "Er", "H", "H", "H", "H", "H", "H", "H", "H", "C", "C", "C", "C", "C", "C", "C", "C", "C", "C", "C", "C", "C", "C", "C", "C", "C", "C", "C", "C", "C", "C", "C", "C", "C", "C", "C", "C", "C", "C", "C", "C", "C", "C", "C", "C", "C", "C", "C", "C", "C", "C", "C", "C", "C", "C", "C", "C", "C", "C", "C", "C", "C", "C", "C", "C", "C", "C", "C", "C", "C", "C", "C", "C", "C", "C", "C", "C", "C", "C", "C", "C", "C", "C", "C", "C", "C", "C", "C", "C", "C", "C", "C", "C", "C", "C", "C", "C", "C", "C", "C", "C", "C", "C", "C", "C", "C", "C", "C", "C", "C", "C", "C", "C", "C", "C", "C", "C", "C", "C", "C", "C", "C", "C", "C", "C", "C", "C", "C", "C", "C", "C", "C", "C", "C", "C", "C", "C", "C", "C", "C", "C", "C", "C", "C", "C", "C", "C", "C", "C", "C", "C", "C", "C", "C", "C", "C", "C", "C", "C", "C", "C", "C", "C", "C", "C", "C", "C", "C", "C", "H", "H", "H", "H", "H", "H", "H", "H", "Er", "Er", "Pt", "Pt", "Pt", "Pt", "Pt", "Er", "Pt", "Er", "Pt", "Pt", "Er", "Pt", "Pt", "Pt", "Er", "Pt", "Er", "Pt", "Pt", "Pt", "Er", "Pt"], "cartesian_positions_angstrom": [[-1.3, -2.763, -17.334], [-4.668, -0.226, -17.273], [0.458, -7.436, -17.224], [-2.009, -5.538, -16.626], [1.207, -3.124, -16.371], [-2.339, -0.937, -15.65], [1.848, -7.624, -14.904], [-0.724, -7.208, -14.721], [-1.752, -3.459, -14.551], [0.662, -4.926, -14.269], [0.264, -1.51, -14.211], [-3.766, -2.194, -11.615], [-1.262, -6.543, -11.627], [0.002, -8.71, -11.62], [-1.269, -2.199, -11.617], [-2.501, -4.356, -11.62], [-2.52, -8.703, -11.621], [-0.027, -4.35, -11.618], [1.258, -6.551, -11.622], [-1.261, -6.54, -10.524], [-2.518, 0.006, -10.517], [-3.779, -2.181, -10.503], [-2.516, -4.364, -10.514], [-1.26, -2.182, -10.51], [0.001, 0.002, -10.512], [1.257, -6.54, -10.516], [0.001, -4.365, -10.508], [-0.002, -1.451, -10.029], [-2.519, -5.816, -10.03], [-1.258, -7.992, -10.03], [-0.004, -5.818, -10.031], [-2.519, -1.448, -10.031], [1.259, -7.993, -10.028], [-3.776, -3.637, -10.028], [-1.257, -3.637, -10.025], [-2.518, -1.457, -8.48], [1.26, -7.997, -8.477], [0.0, -1.456, -8.478], [-2.519, -5.81, -8.479], [-1.26, -7.997, -8.48], [0.0, -5.813, -8.479], [-1.26, -3.629, -8.475], [-3.777, -3.63, -8.476], [-2.518, -7.264, -7.967], [-0.001, -7.268, -7.968], [1.258, -5.084, -7.966], [-1.26, -0.73, -7.967], [-0.001, -2.907, -7.961], [-2.519, -2.907, -7.96], [-3.776, -0.729, -7.965], [-1.259, -5.084, -7.966], [-2.519, -7.268, -6.424], [-0.0, -7.267, -6.425], [1.258, -5.09, -6.425], [-1.256, -0.726, -6.424], [0.0, -2.908, -6.421], [-2.517, -2.908, -6.419], [-3.778, -0.725, -6.423], [-1.26, -5.091, -6.424], [-1.258, -2.179, -5.909], [1.258, -6.542, -5.907], [-2.518, -4.364, -5.912], [-2.517, 0.0, -5.91], [-3.777, -2.179, -5.911], [-0.001, -4.363, -5.912], [-1.26, -6.542, -5.908], [-2.517, -8.72, -5.906], [-1.26, -2.181, -4.368], [1.258, -6.541, -4.366], [0.002, -4.363, -4.371], [-2.517, -0.0, -4.368], [-2.516, -4.362, -4.37], [-3.778, -2.181, -4.369], [-1.258, -6.541, -4.366], [2.518, -8.723, -4.365], [-0.002, -1.455, -3.855], [1.259, -7.995, -3.854], [0.0, -5.814, -3.854], [-2.52, -1.454, -3.856], [-1.258, -7.994, -3.856], [-2.518, -5.815, -3.856], [-3.776, -3.634, -3.856], [-1.256, -3.635, -3.856], [0.0, -1.454, -2.313], [1.259, -7.995, -2.313], [0.0, -5.814, -2.313], [-2.518, -1.454, -2.313], [-1.259, -7.995, -2.313], [-2.518, -5.814, -2.313], [-3.777, -3.634, -2.313], [-1.259, -3.634, -2.313], [-3.777, -0.727, -1.799], [-2.518, -7.268, -1.799], [1.259, -5.088, -1.799], [-1.259, -0.727, -1.799], [0.0, -7.268, -1.799], [-1.259, -5.088, -1.799], [-2.518, -2.907, -1.799], [0.0, -2.907, -1.799], [-3.777, -0.727, -0.257], [-2.518, -7.268, -0.257], [1.259, -5.088, -0.257], [-1.259, -0.727, -0.257], [0.0, -7.268, -0.257], [-1.259, -5.088, -0.257], [-2.518, -2.907, -0.257], [0.0, -2.907, -0.257], [-2.518, 0.0, 0.257], [-1.259, -6.541, 0.257], [-2.518, -4.361, 0.257], [0.0, 0.0, 0.257], [1.259, -6.541, 0.257], [0.0, -4.361, 0.257], [-1.259, -2.18, 0.257], [-3.777, -2.18, 0.257], [-2.518, 0.0, 1.799], [-1.259, -6.541, 1.799], [-2.518, -4.361, 1.799], [0.0, 0.0, 1.799], [1.259, -6.541, 1.799], [0.0, -4.361, 1.799], [-1.259, -2.18, 1.799], [-3.777, -2.18, 1.799], [1.259, -7.995, 2.313], [0.0, -5.814, 2.313], [-1.259, -3.634, 2.313], [-1.259, -7.995, 2.313], [-2.518, -5.814, 2.313], [-3.777, -3.634, 2.313], [0.0, -1.454, 2.313], [-2.518, -1.454, 2.313], [1.261, -7.996, 3.856], [0.002, -5.815, 3.853], [-1.258, -3.633, 3.854], [-1.258, -7.998, 3.857], [-2.515, -5.814, 3.854], [-3.776, -3.633, 3.853], [0.0, -1.454, 3.853], [-2.517, -1.455, 3.853], [-1.259, -0.73, 4.368], [-1.257, -5.087, 4.367], [1.261, -5.086, 4.368], [-2.518, -2.907, 4.367], [-2.517, -7.266, 4.371], [-3.776, -0.732, 4.369], [0.002, -7.267, 4.37], [0.001, -2.907, 4.364], [-1.256, -0.727, 5.909], [-2.513, -2.906, 5.908], [1.264, -5.09, 5.91], [-1.255, -5.088, 5.909], [-2.514, -7.271, 5.912], [-3.772, -0.727, 5.91], [0.004, -7.272, 5.911], [0.002, -2.907, 5.905], [-1.254, -2.18, 6.423], [2.521, -8.726, 6.42], [0.005, -4.359, 6.423], [-2.514, -4.358, 6.422], [1.262, -6.544, 6.423], [-3.775, -2.182, 6.422], [-1.255, -6.543, 6.423], [-2.513, -0.003, 6.423], [-1.256, -2.182, 7.973], [-5.031, -0.002, 7.969], [-3.774, -2.18, 7.971], [-1.259, -6.542, 7.973], [-2.51, -4.362, 7.97], [1.264, -6.541, 7.973], [0.006, -4.36, 7.973], [-2.516, -0.003, 7.972], [0.002, -5.816, 8.45], [1.261, -7.995, 8.452], [-1.252, -3.635, 8.456], [-2.515, -1.456, 8.465], [-1.256, -7.994, 8.46], [-3.771, -3.634, 8.454], [-2.515, -5.813, 8.462], [0.002, -1.455, 8.457], [0.01, -5.814, 9.561], [-2.516, -1.46, 9.568], [1.274, -8.002, 9.562], [0.004, -1.453, 9.561], [-1.281, -3.637, 9.565], [-2.52, -5.804, 9.567], [-3.758, -3.638, 9.56], [-1.266, -7.996, 9.568], [0.28, -7.324, 12.114], [-0.117, -3.907, 12.159], [-2.742, -5.377, 12.452], [-3.762, -1.626, 12.622], [-1.299, -1.21, 12.805], [-2.146, -7.898, 13.555], [-0.659, -5.702, 14.267], [-2.48, -3.297, 14.524], [0.088, -1.402, 15.126], [0.18, -8.61, 15.175], [-3.188, -6.072, 15.234], [0.194, -3.951, 16.109], [-2.346, -7.974, 17.177], [-3.237, -2.002, 17.125], [0.191, -6.355, 17.329], [-0.725, -2.029, 17.738], [-2.264, -4.683, 17.574], [-2.3, 0.015, 18.634], [0.181, -4.008, 19.688], [1.154, -6.687, 20.14], [-2.275, -2.341, 19.934], [-1.358, -6.661, 19.526], [0.263, -0.717, 20.087], [-2.276, -4.741, 21.161]]}}, {"contact_face": "(311)", "contact_strains_percent": [-2.1, -6.3], "area_angstrom2": 43.9, "formula": "C160H16Er12Pt23", "electron_barrier_eV": 4.27, "hole_barrier_eV": 1.03, "interface_energy_J_per_m2": 0.21, "rough_electron_barriers_at_the_semiconductors_upper_and_lower_faces_from_the_field_in_its_middle_eV": [4.51, 4.03], "k_mesh": [6, 4, 1], "largest_force_eV_per_angstrom": 0.336, "relaxation_settled": true, "thickest_mixed_layer_angstrom": 0.0, "contact_atoms": 35, "contact_atoms_over_3.6_angstrom_from_the_semiconductors": 34, "structure_from_the_learned_potential": {"lattice_angstrom": [[-5.035, 0.0, 0.0], [2.518, -8.722, 0.0], [-1.715, -0.205, 40.06]], "species": ["Pt", "Pt", "Er", "Er", "Pt", "Pt", "Pt", "Pt", "Er", "Pt", "Er", "H", "H", "H", "H", "H", "H", "H", "H", "C", "C", "C", "C", "C", "C", "C", "C", "C", "C", "C", "C", "C", "C", "C", "C", "C", "C", "C", "C", "C", "C", "C", "C", "C", "C", "C", "C", "C", "C", "C", "C", "C", "C", "C", "C", "C", "C", "C", "C", "C", "C", "C", "C", "C", "C", "C", "C", "C", "C", "C", "C", "C", "C", "C", "C", "C", "C", "C", "C", "C", "C", "C", "C", "C", "C", "C", "C", "C", "C", "C", "C", "C", "C", "C", "C", "C", "C", "C", "C", "C", "C", "C", "C", "C", "C", "C", "C", "C", "C", "C", "C", "C", "C", "C", "C", "C", "C", "C", "C", "C", "C", "C", "C", "C", "C", "C", "C", "C", "C", "C", "C", "C", "C", "C", "C", "C", "C", "C", "C", "C", "C", "C", "C", "C", "C", "C", "C", "C", "C", "C", "C", "C", "C", "C", "C", "C", "C", "C", "C", "C", "C", "C", "C", "C", "C", "C", "C", "C", "C", "C", "C", "C", "C", "C", "C", "C", "C", "C", "C", "H", "H", "H", "H", "H", "H", "H", "H", "Pt", "Pt", "Er", "Pt", "Er", "Pt", "Pt", "Er", "Er", "Pt", "Pt", "Pt", "Er", "Pt", "Pt", "Pt", "Er", "Pt", "Er", "Pt", "Pt", "Pt", "Er", "Pt"], "cartesian_positions_angstrom": [[-4.478, -0.335, -17.536], [1.267, -4.607, -17.258], [-1.243, -6.045, -16.933], [-1.859, -1.652, -16.971], [1.405, -7.474, -15.702], [0.714, -2.45, -15.712], [-0.932, -8.709, -15.006], [-1.638, -3.555, -14.776], [0.935, -4.954, -14.291], [-1.573, -6.277, -14.163], [-0.898, -0.88, -13.872], [-1.268, -6.538, -11.614], [-2.501, -4.364, -11.602], [1.265, -6.55, -11.604], [-1.271, -2.245, -11.6], [-3.758, -2.167, -11.619], [-0.03, -8.698, -11.608], [-0.034, -4.365, -11.608], [-2.473, -8.682, -11.604], [-1.267, -6.54, -10.504], [-2.524, -4.362, -10.496], [1.253, -6.542, -10.498], [-3.776, -2.182, -10.51], [-1.26, -2.188, -10.49], [-0.007, -4.36, -10.499], [-0.006, -8.724, -10.497], [-2.517, -8.719, -10.492], [-3.782, -3.636, -10.019], [-2.519, -1.457, -10.018], [0.002, -1.454, -10.026], [1.256, -7.997, -10.02], [-0.007, -5.813, -10.019], [-1.266, -3.642, -10.01], [-2.524, -5.814, -10.015], [-1.26, -7.99, -10.011], [-3.778, -3.632, -8.474], [-0.004, -1.46, -8.475], [-2.52, -1.454, -8.473], [1.259, -7.999, -8.473], [0.005, -5.816, -8.473], [-1.262, -3.638, -8.467], [-2.516, -5.816, -8.468], [-1.258, -7.998, -8.467], [0.001, -7.269, -7.955], [-2.518, -7.27, -7.954], [-1.26, -0.73, -7.956], [1.261, -5.084, -7.958], [-1.254, -5.093, -7.951], [-2.521, -2.907, -7.955], [-3.78, -0.732, -7.956], [-0.001, -2.912, -7.955], [0.005, -7.274, -6.413], [-2.517, -7.273, -6.412], [-1.258, -0.731, -6.415], [1.266, -5.087, -6.416], [-1.259, -5.085, -6.409], [-2.52, -2.906, -6.414], [-3.779, -0.727, -6.414], [0.002, -2.911, -6.416], [1.261, -6.542, -5.902], [-1.257, -2.186, -5.906], [-2.516, -4.357, -5.903], [-1.255, -6.543, -5.908], [-2.519, -8.725, -5.902], [0.0, -8.728, -5.902], [0.005, -4.364, -5.906], [-3.778, -2.181, -5.904], [-1.261, -6.547, -4.366], [1.257, -6.544, -4.361], [-2.512, -4.364, -4.364], [-1.255, -2.179, -4.368], [-2.521, -8.726, -4.363], [0.002, -4.361, -4.367], [-3.774, -2.181, -4.364], [-0.004, -8.724, -4.364], [0.002, -1.46, -3.853], [1.254, -8.0, -3.854], [-0.004, -5.815, -3.856], [-2.514, -1.456, -3.856], [-1.261, -8.0, -3.853], [-2.518, -5.818, -3.854], [-3.772, -3.636, -3.854], [-1.256, -3.631, -3.854], [0.0, -1.454, -2.313], [1.259, -7.995, -2.313], [0.0, -5.814, -2.313], [-2.518, -1.454, -2.313], [-1.259, -7.995, -2.313], [-2.518, -5.814, -2.313], [-3.777, -3.634, -2.313], [-1.259, -3.634, -2.313], [-3.777, -0.727, -1.799], [-2.518, -7.268, -1.799], [1.259, -5.088, -1.799], [-1.259, -0.727, -1.799], [0.0, -7.268, -1.799], [-1.259, -5.088, -1.799], [-2.518, -2.907, -1.799], [0.0, -2.907, -1.799], [-3.777, -0.727, -0.257], [-2.518, -7.268, -0.257], [1.259, -5.088, -0.257], [-1.259, -0.727, -0.257], [0.0, -7.268, -0.257], [-1.259, -5.088, -0.257], [-2.518, -2.907, -0.257], [0.0, -2.907, -0.257], [-2.518, 0.0, 0.257], [-1.259, -6.541, 0.257], [-2.518, -4.361, 0.257], [0.0, 0.0, 0.257], [1.259, -6.541, 0.257], [0.0, -4.361, 0.257], [-1.259, -2.18, 0.257], [-3.777, -2.18, 0.257], [-2.518, 0.0, 1.799], [-1.259, -6.541, 1.799], [-2.518, -4.361, 1.799], [0.0, 0.0, 1.799], [1.259, -6.541, 1.799], [0.0, -4.361, 1.799], [-1.259, -2.18, 1.799], [-3.777, -2.18, 1.799], [1.259, -7.995, 2.313], [0.0, -5.814, 2.313], [-1.259, -3.634, 2.313], [-1.259, -7.995, 2.313], [-2.518, -5.814, 2.313], [-3.777, -3.634, 2.313], [0.0, -1.454, 2.313], [-2.518, -1.454, 2.313], [1.253, -7.989, 3.854], [-0.004, -5.807, 3.854], [-1.263, -3.63, 3.854], [-1.263, -7.991, 3.851], [-2.521, -5.811, 3.856], [-3.78, -3.628, 3.852], [-0.005, -1.451, 3.855], [-2.522, -1.454, 3.857], [-1.263, -5.081, 4.367], [1.256, -5.08, 4.368], [-2.521, -2.91, 4.366], [-0.004, -2.906, 4.363], [-3.781, -0.722, 4.374], [-1.263, -0.72, 4.371], [-0.007, -7.261, 4.37], [-2.521, -7.265, 4.371], [-0.003, -2.903, 5.904], [1.253, -5.082, 5.909], [-1.263, -0.718, 5.913], [-3.777, -0.72, 5.915], [-1.262, -5.082, 5.908], [-2.523, -7.264, 5.912], [-2.521, -2.905, 5.904], [-0.006, -7.262, 5.91], [1.253, -6.536, 6.418], [-1.265, -6.537, 6.423], [-3.778, -2.176, 6.422], [-0.002, -8.713, 6.424], [-2.522, -4.357, 6.424], [-1.263, -2.176, 6.419], [-0.004, -4.355, 6.423], [-2.519, -8.717, 6.425], [-0.01, -8.711, 7.97], [-2.527, -4.358, 7.97], [-1.272, -6.532, 7.968], [1.248, -6.532, 7.966], [-0.008, -4.356, 7.969], [-3.782, -2.177, 7.969], [-2.526, -8.712, 7.97], [-1.264, -2.176, 7.968], [-0.012, -5.811, 8.443], [-1.268, -3.631, 8.452], [-1.269, -7.984, 8.457], [1.25, -7.984, 8.457], [-2.531, -5.812, 8.446], [-2.524, -1.445, 8.45], [-3.786, -3.63, 8.455], [-0.005, -1.446, 8.448], [-0.009, -5.8, 9.546], [-1.274, -3.644, 9.554], [1.256, -7.98, 9.56], [-1.275, -7.991, 9.56], [-3.777, -3.625, 9.559], [-2.533, -1.44, 9.554], [0.014, -1.446, 9.552], [-2.531, -5.812, 9.558], [-2.681, -5.89, 12.01], [-3.608, -0.74, 12.3], [-1.018, -2.1, 12.556], [-3.418, -3.426, 12.338], [-0.171, -6.77, 12.554], [-2.974, -8.093, 13.743], [-0.051, -4.131, 14.358], [-2.547, -5.294, 14.765], [-3.243, -0.718, 15.088], [-0.751, -1.867, 15.448], [0.083, -6.606, 15.436], [-3.066, -8.159, 16.591], [-0.443, -4.053, 17.331], [-4.461, -1.337, 18.141], [-3.111, -5.749, 17.733], [-1.935, -1.435, 17.844], [-0.579, -7.412, 18.027], [-3.108, -3.44, 19.106], [-3.024, -8.144, 20.08], [-1.645, -5.528, 20.013], [-3.01, -1.022, 20.381], [0.863, -5.464, 20.433], [-0.693, -2.842, 20.635], [-0.578, -7.398, 21.653]]}, "structure_relaxed_in_r2scan": {"lattice_angstrom": [[-5.035, 0.0, 0.0], [2.518, -8.722, 0.0], [-1.61, -0.102, 39.864]], "species": ["Pt", "Pt", "Er", "Er", "Pt", "Pt", "Pt", "Pt", "Er", "Pt", "Er", "H", "H", "H", "H", "H", "H", "H", "H", "C", "C", "C", "C", "C", "C", "C", "C", "C", "C", "C", "C", "C", "C", "C", "C", "C", "C", "C", "C", "C", "C", "C", "C", "C", "C", "C", "C", "C", "C", "C", "C", "C", "C", "C", "C", "C", "C", "C", "C", "C", "C", "C", "C", "C", "C", "C", "C", "C", "C", "C", "C", "C", "C", "C", "C", "C", "C", "C", "C", "C", "C", "C", "C", "C", "C", "C", "C", "C", "C", "C", "C", "C", "C", "C", "C", "C", "C", "C", "C", "C", "C", "C", "C", "C", "C", "C", "C", "C", "C", "C", "C", "C", "C", "C", "C", "C", "C", "C", "C", "C", "C", "C", "C", "C", "C", "C", "C", "C", "C", "C", "C", "C", "C", "C", "C", "C", "C", "C", "C", "C", "C", "C", "C", "C", "C", "C", "C", "C", "C", "C", "C", "C", "C", "C", "C", "C", "C", "C", "C", "C", "C", "C", "C", "C", "C", "C", "C", "C", "C", "C", "C", "C", "C", "C", "C", "C", "C", "C", "C", "H", "H", "H", "H", "H", "H", "H", "H", "Pt", "Pt", "Er", "Pt", "Er", "Pt", "Pt", "Er", "Er", "Pt", "Pt", "Pt", "Er", "Pt", "Pt", "Pt", "Er", "Pt", "Er", "Pt", "Pt", "Pt", "Er", "Pt"], "cartesian_positions_angstrom": [[-4.551, -0.3, -17.589], [1.165, -4.755, -17.415], [-1.292, -6.178, -17.022], [-1.92, -1.702, -16.91], [1.344, -7.498, -15.809], [0.631, -2.541, -16.01], [-0.993, -8.806, -15.078], [-1.539, -3.481, -14.609], [1.018, -4.934, -14.564], [-1.474, -6.274, -14.335], [-0.919, -0.815, -13.931], [-1.252, -6.531, -11.63], [-2.504, -4.356, -11.625], [1.27, -6.539, -11.623], [-1.27, -2.234, -11.619], [-3.773, -2.175, -11.623], [-0.018, -8.699, -11.622], [-0.022, -4.35, -11.624], [-2.491, -8.698, -11.622], [-1.258, -6.54, -10.523], [-2.516, -4.362, -10.521], [1.261, -6.538, -10.518], [-3.778, -2.183, -10.518], [-1.261, -2.188, -10.507], [-0.002, -4.36, -10.518], [0.002, -8.721, -10.513], [-2.516, -8.719, -10.507], [-3.775, -3.638, -10.031], [-2.519, -1.455, -10.033], [-0.002, -1.455, -10.032], [1.26, -7.989, -10.03], [0.001, -5.816, -10.03], [-1.261, -3.64, -10.029], [-2.516, -5.816, -10.029], [-1.257, -7.992, -10.033], [-3.777, -3.628, -8.481], [0.002, -1.455, -8.482], [-2.517, -1.454, -8.484], [1.258, -8.001, -8.479], [-0.0, -5.813, -8.48], [-1.258, -3.632, -8.477], [-2.516, -5.816, -8.477], [-1.258, -7.997, -8.479], [0.001, -7.269, -7.972], [-2.519, -7.272, -7.971], [-1.258, -0.731, -7.968], [1.259, -5.082, -7.974], [-1.259, -5.086, -7.966], [-2.518, -2.906, -7.967], [-3.775, -0.729, -7.966], [-0.0, -2.906, -7.965], [0.002, -7.266, -6.426], [-2.517, -7.268, -6.427], [-1.256, -0.724, -6.424], [1.254, -5.09, -6.431], [-1.263, -5.09, -6.424], [-2.521, -2.908, -6.423], [-3.773, -0.724, -6.422], [-0.001, -2.91, -6.422], [1.262, -6.541, -5.91], [-1.261, -2.182, -5.912], [-2.522, -4.363, -5.914], [-1.26, -6.543, -5.908], [-2.514, -8.719, -5.911], [0.002, -8.72, -5.908], [-0.005, -4.364, -5.913], [-3.779, -2.178, -5.914], [-1.26, -6.542, -4.364], [1.259, -6.541, -4.368], [-2.519, -4.359, -4.371], [-1.258, -2.18, -4.371], [-2.517, -8.725, -4.368], [-0.002, -4.357, -4.371], [-3.777, -2.179, -4.371], [-0.001, -8.722, -4.368], [-0.001, -1.458, -3.854], [1.258, -7.995, -3.854], [0.001, -5.812, -3.855], [-2.516, -1.455, -3.857], [-1.259, -7.996, -3.852], [-2.52, -5.811, -3.854], [-3.778, -3.632, -3.855], [-1.262, -3.632, -3.855], [0.0, -1.454, -2.313], [1.259, -7.995, -2.313], [0.0, -5.814, -2.313], [-2.518, -1.454, -2.313], [-1.259, -7.995, -2.313], [-2.518, -5.814, -2.313], [-3.777, -3.634, -2.313], [-1.259, -3.634, -2.313], [-3.777, -0.727, -1.799], [-2.518, -7.268, -1.799], [1.259, -5.088, -1.799], [-1.259, -0.727, -1.799], [0.0, -7.268, -1.799], [-1.259, -5.088, -1.799], [-2.518, -2.907, -1.799], [0.0, -2.907, -1.799], [-3.777, -0.727, -0.257], [-2.518, -7.268, -0.257], [1.259, -5.088, -0.257], [-1.259, -0.727, -0.257], [0.0, -7.268, -0.257], [-1.259, -5.088, -0.257], [-2.518, -2.907, -0.257], [0.0, -2.907, -0.257], [-2.518, 0.0, 0.257], [-1.259, -6.541, 0.257], [-2.518, -4.361, 0.257], [0.0, 0.0, 0.257], [1.259, -6.541, 0.257], [0.0, -4.361, 0.257], [-1.259, -2.18, 0.257], [-3.777, -2.18, 0.257], [-2.518, 0.0, 1.799], [-1.259, -6.541, 1.799], [-2.518, -4.361, 1.799], [0.0, 0.0, 1.799], [1.259, -6.541, 1.799], [0.0, -4.361, 1.799], [-1.259, -2.18, 1.799], [-3.777, -2.18, 1.799], [1.259, -7.995, 2.313], [0.0, -5.814, 2.313], [-1.259, -3.634, 2.313], [-1.259, -7.995, 2.313], [-2.518, -5.814, 2.313], [-3.777, -3.634, 2.313], [0.0, -1.454, 2.313], [-2.518, -1.454, 2.313], [1.257, -7.996, 3.855], [0.001, -5.812, 3.855], [-1.258, -3.634, 3.855], [-1.258, -7.994, 3.854], [-2.516, -5.812, 3.856], [-3.775, -3.634, 3.855], [0.001, -1.455, 3.855], [-2.518, -1.457, 3.855], [-1.258, -5.087, 4.367], [1.26, -5.087, 4.368], [-2.516, -2.91, 4.372], [0.001, -2.908, 4.369], [-3.777, -0.727, 4.364], [-1.259, -0.729, 4.364], [-0.0, -7.266, 4.367], [-2.518, -7.268, 4.366], [-0.002, -2.907, 5.915], [1.258, -5.086, 5.91], [-1.259, -0.724, 5.907], [-3.776, -0.724, 5.907], [-1.256, -5.086, 5.911], [-2.518, -7.27, 5.91], [-2.517, -2.908, 5.915], [-0.0, -7.267, 5.909], [1.259, -6.541, 6.424], [-1.26, -6.541, 6.421], [-3.776, -2.176, 6.422], [0.0, -8.72, 6.425], [-2.517, -4.364, 6.422], [-1.261, -2.175, 6.425], [0.001, -4.363, 6.425], [-2.518, -8.723, 6.424], [-0.002, -8.72, 7.975], [-2.518, -4.36, 7.972], [-1.26, -6.539, 7.975], [1.262, -6.539, 7.977], [0.001, -4.359, 7.976], [-3.775, -2.186, 7.974], [-2.516, -8.721, 7.975], [-1.257, -2.184, 7.976], [-0.0, -5.813, 8.46], [-1.258, -3.637, 8.466], [-1.26, -7.993, 8.46], [1.26, -7.995, 8.462], [-2.516, -5.811, 8.464], [-2.517, -1.454, 8.455], [-3.776, -3.636, 8.469], [0.003, -1.455, 8.451], [0.007, -5.813, 9.568], [-1.262, -3.645, 9.572], [1.271, -7.986, 9.567], [-1.267, -7.997, 9.566], [-3.764, -3.633, 9.574], [-2.52, -1.443, 9.562], [0.023, -1.456, 9.559], [-2.513, -5.817, 9.576], [-2.804, -5.95, 11.997], [-3.458, -0.77, 12.213], [-0.898, -2.095, 12.502], [-3.318, -3.456, 12.424], [-0.278, -6.817, 12.565], [-3.024, -8.173, 13.625], [-0.154, -4.171, 14.322], [-2.631, -5.371, 14.694], [-3.193, -0.714, 14.948], [-0.665, -1.818, 15.329], [-0.01, -6.673, 15.334], [-2.98, -8.113, 16.483], [-0.466, -4.036, 17.165], [-4.513, -1.382, 18.014], [-3.155, -5.698, 17.526], [-1.983, -1.295, 17.68], [-0.564, -7.391, 17.883], [-3.036, -3.41, 18.886], [-3.015, -8.139, 19.847], [-1.618, -5.486, 19.771], [-3.035, -1.113, 20.274], [0.893, -5.468, 20.128], [-0.675, -2.8, 20.497], [-0.565, -7.408, 21.307]]}}], "notes_on_the_results": {"notes": ["the search could add or remove atoms at the chemical potentials given, as if from a reservoir, and the interface energy includes what that gained; had the two crystals been their only source, with pure elements left over, the same cells would give 0.42 J/m², or less if those elements reacted in turn"]}, "run_times": ["structure search with the learned potential PET-MAD, 4 runs (105 to 211 atoms): 865 to 1,755 s each on 16 vCPUs (AMD EPYC).", "r²SCAN relaxation in our DFT code, 2 runs (211 atoms): 409 to 503 s each on 16 vCPUs (AMD EPYC).", "r²SCAN single point in our DFT code, 2 runs (211 atoms): 733 to 1,865 s each on 16 vCPUs (AMD EPYC, Intel Xeon)."]}